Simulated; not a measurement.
{"formula": "Pd5PbSi", "space_group": "P4/mmm", "property": "electric field gradients and quadrupole couplings", "method": {"name": "r²SCAN", "program": "our DFT code", "known_error": "In our tests on 74 crystals, 83 quadrupole couplings of various elements lay typically 10% from the measured ones, and within 25% four times in five, though small ones can be far off."}, "notes": ["The gradients are for atoms at rest. Vzz is the tensor's principal value of largest size. A coupling is the size of eQVzz/h, for the isotope's tabulated quadrupole moment Q (Stone, IAEA, INDC(NDS)-0833, 2021). A site's number counts its element's sites in the structure's order.", "Spin–orbit coupling is left out, which can move the gradients at and beside Pb. In our tests it moved some heavy elements' by next to nothing, and Bi's in Bi₂Se₃ by over half.", "We haven't compared a gradient at Pb with measurement, so the known error doesn't cover it."], "caution": "Some of these results are doubtful; see the notes after them.", "values": {"sites": {"Pd1": {"Vzz_1e21_V_per_m2": -7.89, "asymmetry": 0.0, "Vzz_axis": "along c", "isotope": "105Pd", "quadrupole_coupling_size_MHz": 126, "highest_NQR_line_MHz": 37.8}, "Pd2": {"Vzz_1e21_V_per_m2": -3.15, "asymmetry": 0.02, "Vzz_axis": "at right angles to c", "isotope": "105Pd", "quadrupole_coupling_size_MHz": 50.2, "highest_NQR_line_MHz": 15.1}, "Pb": {"Vzz_1e21_V_per_m2": 2.95, "asymmetry": 0.0}, "Si": {"Vzz_1e21_V_per_m2": -0.17, "asymmetry": 0.0}}}, "structure": {"cell": {"a": 3.996, "c": 7.082}, "sites": [["Pd", "1a", 0, 0, 0], ["Pd", "4i", 0, 0.5, 0.3017], ["Pb", "1c", 0.5, 0.5, 0], ["Si", "1b", 0, 0, 0.5]], "relaxed_in": "r²SCAN", "starting_structure": "a calculated one, made by putting other elements into a structure from the Materials Project or the Crystallography Open Database and relaxing it with the learned potential PET-OMat"}, "ground_state": {"method": "r²SCAN", "program": "our DFT code", "energy_above_hull_meV_per_atom": 0, "magnetic_order": "none"}, "notes_on_the_results": {"notes": ["By Löwdin's projections, Pd1's d orbitals hold 9.42 electrons, and dxy + dx²−y² − (dxz + dyz)/2 − dz² is −0.05, with z along the axis of Vzz; Pd2's d orbitals hold 9.35 electrons, and dxy + dx²−y² − (dxz + dyz)/2 − dz² is +0.08, with z along the axis of Vzz. These counts move charge from anions to cations, so they compare only between sites with like neighbours, and to about 0.03 electron. A positive imbalance makes Vzz more positive, but uneven p orbitals, which aren't counted, often outweigh it.", "The gradient at Pd1 and Pd2 is what is left of large parts that cancel. In our repeats of gradients over 0.3 × 10²¹ V/m² that passed our other checks, our DFT code's and VASP's sizes differed by over a quarter at 3 of 36 sites of Pd and 12 of 55 of Pt.", "At Pb and Si, a coarser mesh of k-points may change the gradient by up to a quarter, or by 0.04 × 10²¹ V/m² where it is small."]}, "run_times": {"this_property": ["Our DFT code, r²SCAN single point with electric field gradients (7 atoms, 3,468 k-points): 14 s on 16 vCPUs (Intel Xeon).", "Our DFT code, r²SCAN single point with electric field gradients (7 atoms, 1,536 k-points): 35 s on 4 vCPUs (Intel Xeon).", "Our DFT code, r²SCAN single point (7 atoms, 810 k-points): 34 s on 4 vCPUs (Intel Xeon).", "Together these used 8.3 vCPU-minutes."]}}